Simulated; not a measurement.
{"formula": "ScGeSbO6", "space_group": "P4_2nm", "property": "point defect", "of": {"defect": "As on Ge's site"}, "method": {"name": "HSE06 supercell at one k-point, with the atoms held where r²SCAN left them after a search in PBEsol, and corrected for its size", "program": "VASP 6.6.1, with our DFT code for the band gap and the permittivities, and pydefect 0.10.1 for the correction"}, "notes": ["Charges from +1 to −1 were calculated, in a supercell of 90 atoms whose images lie 10.3 Å apart. There, at one mean-value k-point, away from Γ, VASP relaxed eleven defect structures with PBEsol, and then, with r²SCAN, the best at each charge that the defect held. A relaxation stops, often at its first step in the second functional, once it is predicted to gain under 4 meV more in the first or 8 meV in the second, and that gain is counted. One that runs out of steps may have up to 50 meV left. The size correction (after Kumagai and Oba) uses a static permittivity of 12.4 to 14.9 by axis.", "VASP then ran HSE06 on four of the defect's structures and on the perfect cell, with the atoms held. Those are the states that were stable in r²SCAN or might become so, and the hybrid hasn't tested any other charge. The valence-band top is the perfect cell's highest level, moved by r²SCAN's step from its k-point to the true top, and the gap of 3.8 eV is HSE06's by our DFT code. These values leave out spin–orbit coupling, which hardly changes the ground state's gap.", "Only the nearest neighbours are listed, so longer bonds may be left out.", "The remaining notes are on the crystal's structure and ground state.", "The gap in r²SCAN is typically 20 to 30% too narrow, by our tests."], "caution": "Some of these results are doubtful; see the notes after them.", "structure": {"cell": {"a": 4.631, "c": 9.16}, "sites": [["Sc", "2a", 0, 0, 0], ["Ge", "2a", 0, 0, 0.332], ["Sb", "2a", 0, 0, 0.6668], ["O", "4c", 0.184, 0.184, 0.4934], ["O", "4c", 0.1955, 0.1955, 0.1784], ["O", "4c", 0.2069, 0.2069, 0.8257]], "relaxed_in": "r²SCAN", "starting_structure": "a calculated one from the Alexandria database"}, "values": {"host_band_gap_eV": 3.79, "stable_charges": null, "transition_levels": [{"charges": "+1/-1", "above_valence_band_eV": null, "below_conduction_band_eV": null}]}, "ground_state": {"method": "r²SCAN", "program": "our DFT code", "energy_above_hull_meV_per_atom": 48, "magnetic_order": "none"}, "notes_on_the_results": {"notes": ["As the Fermi level rises through the gap, the defect's charge seems to go from +1 to −1. (+1/−1) isn't settled: at a charge of 0, the study in r²SCAN, with self-interaction taken out, traps its electron, and the hybrid binds it less than that study does, and by under 0.6 eV if at all, on a structure from that study. Whatever that state's energy, the charges +1 and −1 cross 3.12 eV above the valence-band top and 0.67 eV below the conduction-band bottom, so the donor level is at least that deep. The charge of −1 may not be stable at all, since the state at a charge of 0 may lie lower.", "Counting from the valence-band top, the study from r²SCAN's energies, in the same gap, has (+1/0) at 2.94 eV; (0/−1) unsettled at 3.30 eV. That study's energy at a charge of 0 isn't plain r²SCAN's, whose self-interaction tends to spread a carrier. The trapped electron's energy is taken from its orbital, as calculated in the same structure without that carrier. Not all of that study's levels are settled.", "At a charge of +1, it has 6 O at 1.86 Å, where Ge had 6 O at 1.91 Å. At a charge of −1, it has 6 O at 2.05 to 2.13 Å, where Ge had 6 O at 1.91 Å.", "With self-interaction taken out, the study in r²SCAN traps an electron 0.85 eV from the conduction-band bottom, at a charge of 0. Methods can differ by half an eV or more on such a carrier, even on one structure.", "These further numbers aren't settled. A state at a charge of 0 isn't counted, since a carrier is bound less than in r²SCAN with its self-interaction taken out. If it is counted, then by HSE06's own states, at +1, 0 and −1, the metastable (+1/0) lies 0.39 eV below the conduction-band bottom.", "HSE06 often makes so wide a gap too narrow, by a few tenths of an eV or, in the widest, by over 2 eV, so levels may lie further from one edge or both than is given, and one just inside the true gap may be missed.", "The remaining notes are on the crystal's structure and ground state.", "The crystal lies 48 meV per atom above another structure of this formula, one from our own calculations in space group P321."], "on_the_method": {"known_error": "Twenty donors' levels were 0.13 eV from measured ones on average, but the eight deeper than 0.1 eV were 0.3 off and the worst 1.2."}}, "run_times": {"this_property": ["Our DFT code, r²SCAN single point (18 atoms, 75 k-points): 6 s on 4 vCPUs (AMD EPYC).", "Our DFT code, HSE06 single point (18 atoms, 75 k-points): 30 s on 16 vCPUs (AMD EPYC).", "Our DFT code, r²SCAN single point with band energies (18 atoms, 128 k-points, bands at 4 k-points): 9 s on 4 vCPUs (AMD EPYC).", "Our DFT code, r²SCAN DFPT Γ-point phonons, permittivity and Born charges with their ground state (18 atoms, 64 k-points, further k-points of its own for the field's response): 41 s on 16 vCPUs (AMD EPYC).", "pydefect, finite-size charge corrections, 18 runs: 2 to 5 s each on 4 vCPUs, summing to 41 s.", "Its runs, timed or not, include those on the perfect crystal, and the semilocal search for the defect's structures."]}}